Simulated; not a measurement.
{"formula": "Pt3Au2", "space_group": "R-3m", "property": "plasma frequency and Fermi velocity", "method": {"name": "r²SCAN", "program": "The DFT code and BoltzTraP2 26.3.1", "known_error": "In our tests on 28 metals, its plasma frequencies missed the measured ones by 13% in the median and were mostly too high, most of all in the magnets Fe and FeSn, at 1.7 and 2.6 times the measured."}, "notes": ["BoltzTraP2 interpolated the bands from 765 irreducible k-points. The sums over the Fermi surface are at 300 K, without spin–orbit coupling. The plasma frequency is Drude's, unscreened. All electrons are taken to have one mean free path λ, which isn't calculated. Correlations that make electrons heavier are left out."], "values": {"plasma_frequency_eV": 6.77, "rms_fermi_velocity_1e5_m_per_s": 5.1, "resistivity_times_mean_free_path_1e-16_ohm_m2": 6.64, "lowest_plasma_frequency_eV": 5.84, "highest_plasma_frequency_eV": 7.19, "resistivity_times_mean_free_path_along_best_axis_1e-16_ohm_m2": 5.68, "resistivity_times_mean_free_path_along_worst_axis_1e-16_ohm_m2": 10.1}, "structure": {"cell": {"a": 2.813, "c": 35.239}, "sites": [["Pt", "3a", 0, 0, 0], ["Pt", "6c", 0, 0, 0.1991], ["Au", "6c", 0, 0, 0.4006]], "relaxed_in": "r²SCAN", "starting_structure": "a calculated one from the Alexandria database"}, "ground_state": {"method": "r²SCAN", "program": "dft", "energy_above_hull_meV_per_atom": 34, "magnetic_order": "none"}, "notes_on_the_results": {"notes": ["The plasma frequency is 7.19 eV in the ab plane and 5.84 along c, with a root mean square of 6.77. On their own k-mesh, these sums have 1.09 states per eV and atom at the Fermi level.", "The resistivity times λ is 5.68 × 10⁻¹⁶ Ω m² in the ab plane and 10.1 along c, with a harmonic mean of 6.64."]}, "run_times": {"this_property": ["r²SCAN single point with band energies, 4 runs (5 atoms, 675 k-points): from 12 s (bands at 111 k-points) to 23 s (bands at 320 k-points) on 4 vCPUs (AMD EPYC), summing to 77 s.", "r²SCAN single point with band energies (5 atoms, 675 k-points, bands at 765 k-points): 9 s on 16 vCPUs (AMD EPYC).", "BoltzTraP2, band interpolation and Boltzmann transport, 3 runs (5 atoms, 10 bands): from 19 s (111 irreducible k-points) to 24 s (266 irreducible k-points) on 4 vCPUs (AMD EPYC), summing to 66 s.", "Together these used 12 vCPU-minutes."]}}